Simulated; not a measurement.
{"formula": "Be(BH4)2", "space_group": "C2/c", "property": "band gap", "method": {"name": "HSE06, without phonons or spin–orbit coupling, but for the values that name the coupling", "program": "dft"}, "notes": ["HSE06's band edges were sought on its k-mesh, at points where the ground state's bands lie at or near their edges, and where its own levels pointed to a narrower gap. So a place that symmetry doesn't fix is usually taken from those bands, and is only rough.", "Coordinates of k are in the reciprocal axes of the conventional cell."], "structure": {"cell": {"a": 10.515, "b": 6.542, "c": 6.269, "beta": 126.82}, "sites": [["Be", "4e", 0, 0.0366, 0.25], ["B", "8f", 0.0895, 0.2052, 0.5749], ["H", "8f", 0.0526, 0.2076, 0.1082], ["H", "8f", 0.1182, 0.131, 0.7802], ["H", "8f", 0.1407, 0.3752, 0.6212], ["H", "8f", 0.1645, 0.0966, 0.5245]], "relaxed_in": "r²SCAN+rVV10", "starting_structure": "a calculated one from the Alexandria database"}, "values": {"band_gap_eV": 7.74, "gap_type": "indirect", "valence_top_at": "near k = (0.13, 0, 0.15)", "conduction_bottom_at": "zone-boundary point k = (0.5, 0.5, −0.5)", "least_direct_gap_eV": 7.98, "least_direct_gap_at": "near k = (0.55, 0.37, −0.5)", "band_gap_with_spin_orbit_eV": 7.74}, "ground_state": {"method": "r²SCAN+rVV10", "program": "dft", "energy_above_hull_meV_per_atom": 21, "band_gap_eV": 6.88, "magnetic_order": "none"}, "notes_on_the_results": {"notes": ["Spin–orbit coupling doesn't change the gap in r²SCAN on this structure, and so is taken not to change HSE06's.", "The remaining notes are on the crystal's structure and ground state.", "The crystal lies 21 meV per atom above another structure of this formula, in space group I4_1cd."], "on_the_method": {"known_error": "In our tests on 19 crystals other than halides to which it gave over 6 eV, HSE06 missed the measured gap, mostly an edge of absorption, by 0.65 eV on average, and was usually too narrow."}}, "run_times": {"this_property": ["HSE06 single point with band energies (22 atoms, 3×3×3 k-mesh, bands at 7 k-points): 7 s on 16 vCPUs (Intel Xeon).", "r²SCAN single point (22 atoms, 60 k-points): 10 s on 4 vCPUs (Intel Xeon).", "r²SCAN single point (22 atoms, 6×6×6 k-mesh): 8 s on 16 vCPUs (Intel Xeon).", "r²SCAN single point with band energies, 2 runs (22 atoms, 60 k-points): 4 s (bands at 117 k-points) and 6 s (bands at 48 k-points) on 16 vCPUs (Intel Xeon).", "r²SCAN single point with band energies (22 atoms, 60 k-points, bands at 30 k-points): 12 s on 4 vCPUs (Intel Xeon).", "r²SCAN+SOC single point with band energies (22 atoms, 60 k-points, with a search for the band edges over many further k-points): 6 s on 16 vCPUs (AMD EPYC).", "Together these used 9.7 vCPU-minutes.", "Of these, the runs added for a study of the band edges with spin–orbit coupling (methods run: r²SCAN, r²SCAN+SOC) used 7.9 vCPU-minutes.", "A calculation may also rest on runs that weren't added for it."]}}